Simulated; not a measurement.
{"formula": "Y2PdGa2", "space_group": "P4/mbm", "property": "optical response and colour of a metal", "method": {"name": "r²SCAN", "program": "dft", "known_error": "In our tests on 21 metals, its reflectance near 633 nm missed the measured one by 4 percentage points in the median, but by 19 to 28 in copper, TiN and AuAl₂, and in an earlier test by 38 in VN."}, "notes": ["The spectrum is that of independent particles, without local fields or spin–orbit coupling. The free electrons' damping isn't calculated, but taken as 0.1 eV. The transitions between bands are smeared by 0.1 eV, and their lifetimes, which would smooth peaks and dips, are left out.", "A reflectance is a flat surface's at normal incidence, and the colour is that of its mirror reflection in daylight. They and ε are means over polarisations. The film is free-standing and has that mean ε, and the sunlight is AM1.5G. The sphere is far smaller than the wavelength, and a value for a range is a mean over photon energy. The dip is the lowest clear local minimum from 390 to 750 nm, and its place is only rough.", "The lowest plasmon is taken as the first energy at which ε₁ rises through zero with an ε₂ under 2, or under 5 if that zero is sharp. The strongest peak of energy loss can lie far higher. Over 8 eV ε₁ often grazes zero, so the plasmon can be many eV wide, and another zero could have counted. Its energy hasn't been tested against measurement."], "structure": {"cell": {"a": 6.961, "c": 4.335}, "sites": [["Y", "4g", 0.1714, 0.6714, 0], ["Pd", "2b", 0, 0, 0.5], ["Ga", "4h", 0.3677, 0.8677, 0.5]], "relaxed_in": "r²SCAN", "starting_structure": "a calculated one from the Alexandria database"}, "values": {"unscreened_plasma_energy_of_free_electrons_eV": 3.28, "least_unscreened_plasma_energy_over_polarisations_eV": 2.67, "polarisation_of_plasmon_and_onset": "along c", "lowest_plasmon_eV": 13.43, "interband_onset_eV": null, "reflectance_percent": {"450 nm": 36, "550 nm": 56, "633 nm": 54, "650 nm": 54}, "permittivity_at_633_nm": {"ε1": -2.4, "ε2": 19}, "dip_in_reflectance": {"wavelength_nm": 450, "reflectance_percent": 36}, "interband_ε2": {"0.5 eV": 38, "0.75 eV": 44, "1 eV": 31, "1.25 eV": 23, "1.5 eV": 21, "2 eV": 18, "3 eV": 11, "5 eV": 8.1}, "plasmonic_quality_−ε1/ε2_at_633_nm": 0.12, "colour_CIELAB": {"L*": 78, "a*": -5, "b*": 17, "C*": 17}, "sunlight_absorbed_by_an_opaque_piece_percent": 45, "daylight_through_a_10_nm_film_percent": 30, "width_of_hyperbolic_range_eV": 0.0, "absorption_of_a_small_sphere_in_water_um2_per_um3": {"400 to 700 nm": 20, "700 to 1350 nm": 6.5}, "mean_interband_ε2_from_800_to_2500_nm": 32}, "ground_state": {"method": "r²SCAN", "program": "dft", "energy_above_hull_meV_per_atom": 77, "magnetic_order": "none"}, "notes_on_the_results": {"notes": ["The free electrons' plasma energy is 3.28 eV (2.7 across c and 4.3 along c). The plasmon is given for light polarised along c, where the crystal conducts best. That polarisation's ε₁ first rises through zero at 2.40 eV, but with an ε₂ of 7.5 that is too damped to count as a plasmon. The lowest zero that is sharp, or has little loss, is the plasmon at 13.43 eV.", "Up to 8 eV, the mean ε₂ of the transitions between bands has a local peak of 11 at 3.1 eV. For light polarised along c, the ε₂ of the transitions between bands is already over 1 at 0.3 eV, the lowest energy that is looked at, so no onset is given. A clear window, in which it stays under 1 just above the plasmon, is looked for only where the plasmon lies under 5 eV.", "At 633 nm, by axis, ε is −3.4 + 24i across c and −0.27 + 10i along c. Depending on the polarisation, it reflects 59% across c and 43% along c, a contrast of 16 points.", "Between 0.5 and 5 eV, a small sphere of it in water absorbs with its most prominent peak at 2.54 eV, where its cross-section for each volume is 29 μm² per μm³ and ε is −2.5 + 9.3i for the polarisation that absorbs most. By 5 eV that cross-section has risen further, to 54. The sphere's plasmon needs ε₁ near −3.5 and a small ε₂.", "From 2.99 eV to 4.73 eV, ε₁ is negative for one polarisation and positive for another, and that is the widest of several such stretches. But to count as hyperbolic it has to be larger in size than ε₂ in both, and no such range is 0.05 eV wide. Within that stretch it comes nearest at 3.40 eV, where ε is −2.5 + 9.5i across c and 4.2 + 8.6i along c.", "The remaining notes are on the crystal's structure and ground state.", "Another structure of this formula, one from Alexandria in space group C2/m, lies 58 meV per atom below the crystal."]}, "run_times": {"this_property": ["r²SCAN single point with independent-particle optics (10 atoms, 300 k-points, 150-point k-mesh for the optics, 158 bands, k·p interpolation between the k-points): 99 s on 4 vCPUs (Intel Xeon)."]}}